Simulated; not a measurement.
{"material": "amorphous Hf₀.₇Zn₀.₃O₁.₇ on 4H-SiC", "family": "amorphous insulators on GaN and silicon carbide", "design": {"channel": "4H-SiC", "host": "Hf", "guest": "Zn", "share": 0.3, "nitrogen": 0}, "what": "one periodic stack of amorphous Hf₀.₇Zn₀.₃O₁.₇ and 4H-SiC(0001), with two interfaces", "formula": "Hf26Zn11C120H24O75Si120", "method": "Quenched from the melt with the learned potential PET-MAD, and partly relaxed in r²SCAN with the channel's inner planes held. The barriers use this stack's line-up, HSE06 edges for the channel, and dielectric-dependent PBE0 edges for the vibrating glass. The channel is two mirrored halves, whose backs are capped with hydrogen and face each other across a gap.", "check_against_measurements": {"summary": "Barriers for holes were compared with 18 photoemission values from three groups, mostly of simple oxides on GaN. A change of insulator within one group's values was 0.63 eV off, against 1.03 eV for predicting no change, but among the metal oxides alone it was hardly better than predicting no change. Barriers for electrons failed the same check (1.6 eV off, no better than no change), and oxynitrides, the interface's own dipole and the other properties are unchecked.", "properties": {"barrier for holes": {"bar": "missed, with an error in a change of 0.63 eV, where 0.5 was allowed and predicting no change gives 1.03", "least_change_taken_as_resolved": "0.65 eV"}}, "failed": {"barrier for electrons": "an error in a change of 1.63 eV, against a bar of 0.50 and 1.60 for predicting no change"}}, "known_limit": "Against 12 measured cases on GaN and SiC, ten of this method's conduction edges were within about 0.8 eV, as often high as low. MgO's was about 3 eV too low, and that of an oxide of Al and Ti 1.5 eV too high. So a change in the barrier for electrons between insulators was no better than predicting none.", "caveats": ["By our own rule, a cell is partly crystallised if its cations' strongest Bragg peak is over half a perfect crystal's. Glassy ones have 0.15 to 0.4 of it, and some lie between.", "The hybrid's gaps of these glasses can miss those of real films by about 2 eV either way. Silica's is 9.9 eV against a measured 8.9 (Afanas'ev and Stesmans, 2000), and MgO's barriers on GaN are 2.3 eV for holes and 0.1 for electrons, against a measured 1.2 and 2.8 (Supardan and colleagues, 2019)."], "against_photoemission": "This very pair wasn't compared. In the check's HfO₂ on 4H-SiC, the insulator's conduction edge over the channel's valence edge is 0.23 eV above one group's measured value, and the barrier for holes is 0.57 eV above one group's measured value. This design may miss by another amount.", "quench_ps": 14.1, "partly_crystallised": false, "strongest_bragg_peak_of_the_cations": 0.372, "barriers_ev": {"electrons": 0.324, "holes": 2.115}, "r2scan_gap_at_one_k_point_ev": 2.718, "largest_force_left_ev_angstrom": 0.128, "structure_from_learned_potential": {"lattice_angstrom": [[9.228, 5.328, 0.0], [-9.228, 5.328, 0.0], [0.0, 0.0, 43.599]], "sites_fractional": [["Si", 0.9997, 0.5043, 0.6291], ["Si", 0.1653, 0.836, 0.6289], ["Si", 0.0024, 0.0044, 0.6292], ["Si", 0.1628, 0.3352, 0.629], ["Si", 0.3296, 0.6688, 0.6283], ["Si", 0.3325, 0.1734, 0.6289], ["Si", 0.5006, 0.5047, 0.6288], ["Si", 0.6613, 0.8373, 0.6285], ["Si", 0.4988, 0.003, 0.6278], ["Si", 0.6639, 0.3363, 0.6286], ["Si", 0.8316, 0.6734, 0.629], ["Si", 0.8321, 0.1725, 0.6295], ["C", 0.1646, 0.6698, 0.6139], ["C", 0.3322, 0.0046, 0.615], ["C", 0.1656, 0.1705, 0.614], ["C", 0.3316, 0.5014, 0.6151], ["C", 0.4966, 0.836, 0.6134], ["C", 0.499, 0.3376, 0.6141], ["C", 0.6653, 0.6715, 0.6141], ["C", 0.833, 0.004, 0.6159], ["C", 0.6657, 0.1698, 0.6141], ["C", 0.8318, 0.5047, 0.6154], ["C", 0.9991, 0.8367, 0.6142], ["C", 0.9983, 0.3364, 0.6142], ["Si", 0.1661, 0.6671, 0.5709], ["Si", 0.333, 0.0008, 0.5712], ["Si", 0.1664, 0.1673, 0.5709], ["Si", 0.3329, 0.4999, 0.5712], ["Si", 0.4993, 0.8337, 0.5706], ["Si", 0.4997, 0.334, 0.5709], ["Si", 0.6665, 0.6674, 0.5709], ["Si", 0.8334, 0.0008, 0.5715], ["Si", 0.6667, 0.1672, 0.5709], ["Si", 0.8331, 0.501, 0.5713], ["Si", 0.9997, 0.8338, 0.571], ["Si", 0.9997, 0.3336, 0.571], ["C", 0.1667, 0.5, 0.5565], ["C", 0.3333, 0.8333, 0.5565], ["C", 0.1667, 1.0, 0.5565], ["C", 0.3333, 0.3333, 0.5565], ["C", 0.5, 0.6667, 0.5565], ["C", 0.5, 0.1667, 0.5565], ["C", 0.6667, 0.5, 0.5565], ["C", 0.8333, 0.8333, 0.5565], ["C", 0.6667, 1.0, 0.5565], ["C", 0.8333, 0.3333, 0.5565], ["C", 0.0, 0.6667, 0.5565], ["C", 0.0, 0.1667, 0.5565], ["Si", 0.1667, 0.5, 0.5131], ["Si", 0.3333, 0.8333, 0.5131], ["Si", 0.1667, 1.0, 0.5131], ["Si", 0.3333, 0.3333, 0.5131], ["Si", 0.5, 0.6667, 0.5131], ["Si", 0.5, 0.1667, 0.5131], ["Si", 0.6667, 0.5, 0.5131], ["Si", 0.8333, 0.8333, 0.5131], ["Si", 0.6667, 1.0, 0.5131], ["Si", 0.8333, 0.3333, 0.5131], ["Si", 0.0, 0.6667, 0.5131], ["Si", 0.0, 0.1667, 0.5131], ["C", 0.1667, 0.6667, 0.4986], ["C", 0.3333, 0.0, 0.4986], ["C", 0.1667, 0.1667, 0.4986], ["C", 0.3333, 0.5, 0.4986], ["C", 0.5, 0.8333, 0.4986], ["C", 0.5, 0.3333, 0.4986], ["C", 0.6667, 0.6667, 0.4986], ["C", 0.8333, 0.0, 0.4986], ["C", 0.6667, 0.1667, 0.4986], ["C", 0.8333, 0.5, 0.4986], ["C", 0.0, 0.8333, 0.4986], ["C", 0.0, 0.3333, 0.4986], ["Si", 0.1667, 0.6667, 0.4553], ["Si", 0.3333, 0.0, 0.4553], ["Si", 0.1667, 0.1667, 0.4553], ["Si", 0.3333, 0.5, 0.4553], ["Si", 0.5, 0.8333, 0.4553], ["Si", 0.5, 0.3333, 0.4553], ["Si", 0.6667, 0.6667, 0.4553], ["Si", 0.8333, 0.0, 0.4553], ["Si", 0.6667, 0.1667, 0.4553], ["Si", 0.8333, 0.5, 0.4553], ["Si", 0.0, 0.8333, 0.4553], ["Si", 0.0, 0.3333, 0.4553], ["C", 1.0, 0.5, 0.441], ["C", 0.1667, 0.8333, 0.441], ["C", 0.0, 0.0, 0.441], ["C", 0.1667, 0.3333, 0.441], ["C", 0.3333, 0.6667, 0.441], ["C", 0.3333, 0.1667, 0.441], ["C", 0.5, 0.5, 0.441], ["C", 0.6667, 0.8333, 0.441], ["C", 0.5, 1.0, 0.441], ["C", 0.6667, 0.3333, 0.441], ["C", 0.8333, 0.6667, 0.441], ["C", 0.8333, 0.1667, 0.441], ["Si", 1.0, 0.5, 0.3976], ["Si", 0.1667, 0.8333, 0.3976], ["Si", 0.0, 0.0, 0.3976], ["Si", 0.1667, 0.3333, 0.3976], ["Si", 0.3333, 0.6667, 0.3976], ["Si", 0.3333, 0.1667, 0.3976], ["Si", 0.5, 0.5, 0.3976], ["Si", 0.6667, 0.8333, 0.3976], ["Si", 0.5, 1.0, 0.3976], ["Si", 0.6667, 0.3333, 0.3976], ["Si", 0.8333, 0.6667, 0.3976], ["Si", 0.8333, 0.1667, 0.3976], ["C", 0.1667, 0.6667, 0.3831], ["C", 0.3333, 0.0, 0.3831], ["C", 0.1667, 0.1667, 0.3831], ["C", 0.3333, 0.5, 0.3831], ["C", 0.5, 0.8333, 0.3831], ["C", 0.5, 0.3333, 0.3831], ["C", 0.6667, 0.6667, 0.3831], ["C", 0.8333, 0.0, 0.3831], ["C", 0.6667, 0.1667, 0.3831], ["C", 0.8333, 0.5, 0.3831], ["C", 0.0, 0.8333, 0.3831], ["C", 0.0, 0.3333, 0.3831], ["H", 0.1667, 0.6667, 0.3585], ["H", 0.3333, 0.0, 0.3585], ["H", 0.1667, 0.1667, 0.3585], ["H", 0.3333, 0.5, 0.3585], ["H", 0.5, 0.8333, 0.3585], ["H", 0.5, 0.3333, 0.3585], ["H", 0.6667, 0.6667, 0.3585], ["H", 0.8333, 0.0, 0.3585], ["H", 0.6667, 0.1667, 0.3585], ["H", 0.8333, 0.5, 0.3585], ["H", 0.0, 0.8333, 0.3585], ["H", 0.0, 0.3333, 0.3585], ["Si", 0.9993, 0.4988, 0.9999], ["Si", 0.1688, 0.834, 0.9991], ["Si", 0.9979, 0.995, 0.9992], ["Si", 0.165, 0.3313, 0.001], ["Si", 0.3334, 0.6661, 0.9988], ["Si", 0.3345, 0.1679, 0.9994], ["Si", 0.4988, 0.5003, 0.0003], ["Si", 0.6669, 0.8317, 0.9999], ["Si", 0.4971, 0.9987, 0.0007], ["Si", 0.6639, 0.3311, 0.0007], ["Si", 0.8322, 0.6635, 0.0003], ["Si", 0.834, 0.1667, 0.001], ["C", 0.167, 0.6661, 0.0134], ["C", 0.3327, 0.0006, 0.0147], ["C", 0.1648, 0.1632, 0.0137], ["C", 0.3318, 0.4997, 0.0143], ["C", 0.4999, 0.8322, 0.0138], ["C", 0.4996, 0.3337, 0.0144], ["C", 0.6669, 0.6662, 0.0144], ["C", 0.8335, 0.9986, 0.0142], ["C", 0.6656, 0.1653, 0.0142], ["C", 0.8318, 0.4976, 0.0144], ["C", 0.9998, 0.8306, 0.0138], ["C", 0.9993, 0.3332, 0.015], ["Si", 0.1669, 0.6667, 0.0573], ["Si", 0.333, 0.0001, 0.0577], ["Si", 0.1662, 0.1656, 0.0574], ["Si", 0.333, 0.5003, 0.0577], ["Si", 0.4998, 0.8329, 0.0575], ["Si", 0.4998, 0.3333, 0.0577], ["Si", 0.6668, 0.6667, 0.0578], ["Si", 0.8335, 0.9996, 0.0577], ["Si", 0.6663, 0.1664, 0.0578], ["Si", 0.8331, 0.4997, 0.0578], ["Si", 0.0002, 0.833, 0.0574], ["Si", 1.0, 0.3336, 0.058], ["C", 0.1667, 0.5, 0.0721], ["C", 0.3333, 0.8333, 0.0721], ["C", 0.1667, 1.0, 0.0721], ["C", 0.3333, 0.3333, 0.0721], ["C", 0.5, 0.6667, 0.0721], ["C", 0.5, 0.1667, 0.0721], ["C", 0.6667, 0.5, 0.0721], ["C", 0.8333, 0.8333, 0.0721], ["C", 0.6667, 1.0, 0.0721], ["C", 0.8333, 0.3333, 0.0721], ["C", 0.0, 0.6667, 0.0721], ["C", 0.0, 0.1667, 0.0721], ["Si", 0.1667, 0.5, 0.1155], ["Si", 0.3333, 0.8333, 0.1155], ["Si", 0.1667, 1.0, 0.1155], ["Si", 0.3333, 0.3333, 0.1155], ["Si", 0.5, 0.6667, 0.1155], ["Si", 0.5, 0.1667, 0.1155], ["Si", 0.6667, 0.5, 0.1155], ["Si", 0.8333, 0.8333, 0.1155], ["Si", 0.6667, 1.0, 0.1155], ["Si", 0.8333, 0.3333, 0.1155], ["Si", 0.0, 0.6667, 0.1155], ["Si", 0.0, 0.1667, 0.1155], ["C", 0.1667, 0.6667, 0.13], ["C", 0.3333, 0.0, 0.13], ["C", 0.1667, 0.1667, 0.13], ["C", 0.3333, 0.5, 0.13], ["C", 0.5, 0.8333, 0.13], ["C", 0.5, 0.3333, 0.13], ["C", 0.6667, 0.6667, 0.13], ["C", 0.8333, 0.0, 0.13], ["C", 0.6667, 0.1667, 0.13], ["C", 0.8333, 0.5, 0.13], ["C", 0.0, 0.8333, 0.13], ["C", 0.0, 0.3333, 0.13], ["Si", 0.1667, 0.6667, 0.1733], ["Si", 0.3333, 0.0, 0.1733], ["Si", 0.1667, 0.1667, 0.1733], ["Si", 0.3333, 0.5, 0.1733], ["Si", 0.5, 0.8333, 0.1733], ["Si", 0.5, 0.3333, 0.1733], ["Si", 0.6667, 0.6667, 0.1733], ["Si", 0.8333, 0.0, 0.1733], ["Si", 0.6667, 0.1667, 0.1733], ["Si", 0.8333, 0.5, 0.1733], ["Si", 0.0, 0.8333, 0.1733], ["Si", 0.0, 0.3333, 0.1733], ["C", 1.0, 0.5, 0.1876], ["C", 0.1667, 0.8333, 0.1876], ["C", 0.0, 0.0, 0.1876], ["C", 0.1667, 0.3333, 0.1876], ["C", 0.3333, 0.6667, 0.1876], ["C", 0.3333, 0.1667, 0.1876], ["C", 0.5, 0.5, 0.1876], ["C", 0.6667, 0.8333, 0.1876], ["C", 0.5, 1.0, 0.1876], ["C", 0.6667, 0.3333, 0.1876], ["C", 0.8333, 0.6667, 0.1876], ["C", 0.8333, 0.1667, 0.1876], ["Si", 1.0, 0.5, 0.231], ["Si", 0.1667, 0.8333, 0.231], ["Si", 0.0, 0.0, 0.231], ["Si", 0.1667, 0.3333, 0.231], ["Si", 0.3333, 0.6667, 0.231], ["Si", 0.3333, 0.1667, 0.231], ["Si", 0.5, 0.5, 0.231], ["Si", 0.6667, 0.8333, 0.231], ["Si", 0.5, 1.0, 0.231], ["Si", 0.6667, 0.3333, 0.231], ["Si", 0.8333, 0.6667, 0.231], ["Si", 0.8333, 0.1667, 0.231], ["C", 0.1667, 0.6667, 0.2455], ["C", 0.3333, 0.0, 0.2455], ["C", 0.1667, 0.1667, 0.2455], ["C", 0.3333, 0.5, 0.2455], ["C", 0.5, 0.8333, 0.2455], ["C", 0.5, 0.3333, 0.2455], ["C", 0.6667, 0.6667, 0.2455], ["C", 0.8333, 0.0, 0.2455], ["C", 0.6667, 0.1667, 0.2455], ["C", 0.8333, 0.5, 0.2455], ["C", 0.0, 0.8333, 0.2455], ["C", 0.0, 0.3333, 0.2455], ["H", 0.1667, 0.6667, 0.27], ["H", 0.3333, 0.0, 0.27], ["H", 0.1667, 0.1667, 0.27], ["H", 0.3333, 0.5, 0.27], ["H", 0.5, 0.8333, 0.27], ["H", 0.5, 0.3333, 0.27], ["H", 0.6667, 0.6667, 0.27], ["H", 0.8333, 0.0, 0.27], ["H", 0.6667, 0.1667, 0.27], ["H", 0.8333, 0.5, 0.27], ["H", 0.0, 0.8333, 0.27], ["H", 0.0, 0.3333, 0.27], ["O", 0.849, 0.2725, 0.8196], ["Zn", 0.4603, 0.2237, 0.8206], ["O", 0.8279, 0.1875, 0.6674], ["Hf", 0.4301, 0.8267, 0.6963], ["O", 0.4977, 0.1974, 0.7187], ["Hf", 0.997, 0.3584, 0.6973], ["O", 0.8093, 0.6533, 0.8466], ["O", 0.738, 0.0854, 0.8608], ["O", 0.5247, 0.9746, 0.907], ["O", 0.191, 0.4306, 0.908], ["O", 0.511, 0.7208, 0.7201], ["O", 0.9537, 0.876, 0.8939], ["Zn", 0.8227, 0.6409, 0.7524], ["O", 0.4304, 0.413, 0.8985], ["O", 0.3309, 0.1924, 0.6664], ["O", 0.3221, 0.2009, 0.8509], ["Zn", 0.0143, 0.2391, 0.814], ["Hf", 0.9392, 0.999, 0.7539], ["O", 0.6676, 0.3597, 0.84], ["O", 0.6286, 0.53, 0.7262], ["O", 0.3414, 0.6744, 0.9606], ["O", 0.1439, 0.7215, 0.9017], ["O", 0.8252, 0.6071, 0.9054], ["O", 0.3232, 0.7317, 0.8471], ["O", 0.6436, 0.1902, 0.7804], ["Zn", 0.3151, 0.0293, 0.8685], ["O", 0.8634, 0.9285, 0.834], ["O", 0.54, 0.5638, 0.8404], ["Hf", 0.9913, 0.728, 0.8717], ["O", 0.9514, 0.5426, 0.7789], ["O", 0.5167, 0.5138, 0.6666], ["O", 0.0624, 0.1745, 0.7799], ["O", 0.2513, 0.6681, 0.7906], ["O", 0.5568, 0.6702, 0.7817], ["Zn", 0.1698, 0.3485, 0.7543], ["Hf", 0.9034, 0.0267, 0.8727], ["O", 0.8911, 0.3281, 0.9101], ["O", 0.4938, 0.5086, 0.9633], ["O", 0.1582, 0.8359, 0.6663], ["Zn", 0.5779, 0.8403, 0.7568], ["O", 0.0111, 0.188, 0.7199], ["Hf", 0.8241, 0.4576, 0.9341], ["Zn", 0.665, 0.0034, 0.9391], ["O", 0.5767, 0.0044, 0.7252], ["O", 0.3775, 0.7015, 0.9032], ["O", 0.0034, 0.4985, 0.6661], ["O", 0.1552, 0.3258, 0.9637], ["Zn", 0.5085, 0.3555, 0.693], ["O", 0.8307, 0.6938, 0.6671], ["Hf", 0.4804, 0.4423, 0.7629], ["Zn", 0.5258, 0.881, 0.8695], ["Hf", 0.6543, 0.6898, 0.6956], ["O", 0.3166, 0.4419, 0.7866], ["O", 0.133, 0.4894, 0.7319], ["Zn", 0.1696, 0.0416, 0.9371], ["O", 0.9859, 0.4924, 0.9624], ["O", 0.0323, 0.2236, 0.8568], ["O", 0.6413, 0.8312, 0.6658], ["Hf", 0.7944, 0.3005, 0.8668], ["O", 0.4929, 0.9972, 0.9628], ["O", 0.2479, 0.9376, 0.7773], ["O", 0.3263, 0.3381, 0.7266], ["O", 0.6608, 0.3295, 0.9621], ["Hf", 0.4153, 0.5606, 0.9276], ["O", 0.1142, 0.0077, 0.7246], ["O", 0.6816, 0.5185, 0.7868], ["O", 0.8282, 0.6558, 0.962], ["O", 0.8385, 0.1684, 0.9633], ["O", 0.5854, 0.829, 0.8292], ["Hf", 0.0121, 0.8338, 0.6953], ["O", 0.3263, 0.6743, 0.6653], ["Hf", 0.3932, 0.6155, 0.8159], ["O", 0.4366, 0.2452, 0.7782], ["O", 0.6751, 0.8324, 0.9619], ["Hf", 0.1799, 0.185, 0.6973], ["Hf", 0.2439, 0.3051, 0.8735], ["O", 0.8238, 0.319, 0.7201], ["Hf", 0.187, 0.5788, 0.8774], ["O", 0.6255, 0.6737, 0.9071], ["Hf", 0.1332, 0.6556, 0.7519], ["Hf", 0.7698, 0.3926, 0.7961], ["Hf", 0.657, 0.1783, 0.6967], ["Hf", 0.6322, 0.5116, 0.8755], ["O", 0.8278, 0.0111, 0.9161], ["O", 0.1083, 0.1548, 0.9057], ["O", 0.9888, 0.6878, 0.7266], ["Zn", 0.4931, 0.1863, 0.9319], ["O", 0.3408, 0.1756, 0.962], ["O", 0.8316, 0.8418, 0.7179], ["O", 0.154, 0.8649, 0.8447], ["O", 0.0235, 0.0099, 0.6668], ["O", 0.6504, 0.3257, 0.666], ["O", 0.4639, 0.0378, 0.8355], ["Hf", 0.8119, 0.7994, 0.9312], ["Hf", 0.0072, 0.243, 0.9312], ["O", 0.2498, 0.4665, 0.8473], ["O", 0.3124, 0.0233, 0.9118], ["Hf", 0.6682, 0.0438, 0.8104], ["O", 0.7641, 0.9943, 0.776], ["O", 0.6547, 0.3337, 0.8988], ["Hf", 0.3296, 0.8416, 0.9296], ["O", 0.4834, 0.9232, 0.7842], ["O", 0.8785, 0.8147, 0.7784], ["O", 0.2962, 0.8247, 0.7275], ["O", 0.1836, 0.8437, 0.9618], ["Hf", 0.7294, 0.7378, 0.8138], ["O", 0.1476, 0.3239, 0.6672], ["Hf", 0.4424, 0.0637, 0.7556], ["O", 0.976, 0.5142, 0.8624], ["O", 0.9894, 0.9786, 0.9609], ["O", 0.5045, 0.0028, 0.6659], ["Hf", 0.295, 0.8581, 0.8129]]}, "structure_after_r2scan": {"lattice_angstrom": [[9.228, 5.328, 0.0], [-9.228, 5.328, 0.0], [0.0, 0.0, 43.599]], "sites_fractional": [["Si", 0.0001, 0.5011, 0.6288], ["Si", 0.1658, 0.8325, 0.6284], ["Si", 0.0014, 0.9994, 0.629], ["Si", 0.1631, 0.3319, 0.6288], ["Si", 0.3293, 0.6656, 0.628], ["Si", 0.332, 0.1691, 0.6286], ["Si", 0.5, 0.4998, 0.6287], ["Si", 0.6606, 0.8318, 0.6291], ["Si", 0.5001, 0.0002, 0.6279], ["Si", 0.6632, 0.3316, 0.6288], ["Si", 0.8312, 0.6683, 0.6285], ["Si", 0.8328, 0.1701, 0.6296], ["C", 0.1647, 0.6667, 0.6136], ["C", 0.333, 0.0015, 0.615], ["C", 0.1649, 0.1667, 0.6141], ["C", 0.3318, 0.4986, 0.6151], ["C", 0.4973, 0.8329, 0.6136], ["C", 0.4989, 0.3337, 0.6141], ["C", 0.665, 0.6677, 0.6143], ["C", 0.832, 0.0002, 0.6164], ["C", 0.6663, 0.1671, 0.6141], ["C", 0.8312, 0.5003, 0.6154], ["C", 0.9987, 0.8328, 0.614], ["C", 0.9987, 0.3336, 0.6141], ["Si", 0.1662, 0.6666, 0.5707], ["Si", 0.3333, 0.0003, 0.5711], ["Si", 0.1662, 0.1666, 0.5709], ["Si", 0.3329, 0.4994, 0.5712], ["Si", 0.4996, 0.8332, 0.5707], ["Si", 0.4997, 0.3333, 0.5709], ["Si", 0.6663, 0.6668, 0.5709], ["Si", 0.8331, 0.0001, 0.5717], ["Si", 0.6668, 0.1668, 0.5709], ["Si", 0.8329, 0.5, 0.5713], ["Si", 0.9996, 0.833, 0.5709], ["Si", 0.9997, 0.3332, 0.571], ["C", 0.1667, 0.5, 0.5565], ["C", 0.3333, 0.8333, 0.5565], ["C", 0.1667, 1.0, 0.5565], ["C", 0.3333, 0.3333, 0.5565], ["C", 0.5, 0.6667, 0.5565], ["C", 0.5, 0.1667, 0.5565], ["C", 0.6667, 0.5, 0.5565], ["C", 0.8333, 0.8333, 0.5565], ["C", 0.6667, 1.0, 0.5565], ["C", 0.8333, 0.3333, 0.5565], ["C", 0.0, 0.6667, 0.5565], ["C", 0.0, 0.1667, 0.5565], ["Si", 0.1667, 0.5, 0.5131], ["Si", 0.3333, 0.8333, 0.5131], ["Si", 0.1667, 1.0, 0.5131], ["Si", 0.3333, 0.3333, 0.5131], ["Si", 0.5, 0.6667, 0.5131], ["Si", 0.5, 0.1667, 0.5131], ["Si", 0.6667, 0.5, 0.5131], ["Si", 0.8333, 0.8333, 0.5131], ["Si", 0.6667, 1.0, 0.5131], ["Si", 0.8333, 0.3333, 0.5131], ["Si", 0.0, 0.6667, 0.5131], ["Si", 0.0, 0.1667, 0.5131], ["C", 0.1667, 0.6667, 0.4986], ["C", 0.3333, 0.0, 0.4986], ["C", 0.1667, 0.1667, 0.4986], ["C", 0.3333, 0.5, 0.4986], ["C", 0.5, 0.8333, 0.4986], ["C", 0.5, 0.3333, 0.4986], ["C", 0.6667, 0.6667, 0.4986], ["C", 0.8333, 0.0, 0.4986], ["C", 0.6667, 0.1667, 0.4986], ["C", 0.8333, 0.5, 0.4986], ["C", 0.0, 0.8333, 0.4986], ["C", 0.0, 0.3333, 0.4986], ["Si", 0.1667, 0.6667, 0.4553], ["Si", 0.3333, 0.0, 0.4553], ["Si", 0.1667, 0.1667, 0.4553], ["Si", 0.3333, 0.5, 0.4553], ["Si", 0.5, 0.8333, 0.4553], ["Si", 0.5, 0.3333, 0.4553], ["Si", 0.6667, 0.6667, 0.4553], ["Si", 0.8333, 0.0, 0.4553], ["Si", 0.6667, 0.1667, 0.4553], ["Si", 0.8333, 0.5, 0.4553], ["Si", 0.0, 0.8333, 0.4553], ["Si", 0.0, 0.3333, 0.4553], ["C", 1.0, 0.5, 0.441], ["C", 0.1667, 0.8333, 0.441], ["C", 0.0, 0.0, 0.441], ["C", 0.1667, 0.3333, 0.441], ["C", 0.3333, 0.6667, 0.441], ["C", 0.3333, 0.1667, 0.441], ["C", 0.5, 0.5, 0.441], ["C", 0.6667, 0.8333, 0.441], ["C", 0.5, 1.0, 0.441], ["C", 0.6667, 0.3333, 0.441], ["C", 0.8333, 0.6667, 0.441], ["C", 0.8333, 0.1667, 0.441], ["Si", 1.0, 0.5, 0.3976], ["Si", 0.1667, 0.8333, 0.3976], ["Si", 0.0, 0.0, 0.3976], ["Si", 0.1667, 0.3333, 0.3976], ["Si", 0.3333, 0.6667, 0.3976], ["Si", 0.3333, 0.1667, 0.3976], ["Si", 0.5, 0.5, 0.3976], ["Si", 0.6667, 0.8333, 0.3976], ["Si", 0.5, 1.0, 0.3976], ["Si", 0.6667, 0.3333, 0.3976], ["Si", 0.8333, 0.6667, 0.3976], ["Si", 0.8333, 0.1667, 0.3976], ["C", 0.1667, 0.6667, 0.3831], ["C", 0.3333, 0.0, 0.3831], ["C", 0.1667, 0.1667, 0.3831], ["C", 0.3333, 0.5, 0.3831], ["C", 0.5, 0.8333, 0.3831], ["C", 0.5, 0.3333, 0.3831], ["C", 0.6667, 0.6667, 0.3831], ["C", 0.8333, 0.0, 0.3831], ["C", 0.6667, 0.1667, 0.3831], ["C", 0.8333, 0.5, 0.3831], ["C", 0.0, 0.8333, 0.3831], ["C", 0.0, 0.3333, 0.3831], ["H", 0.1667, 0.6667, 0.3585], ["H", 0.3333, 0.0, 0.3585], ["H", 0.1667, 0.1667, 0.3585], ["H", 0.3333, 0.5, 0.3585], ["H", 0.5, 0.8333, 0.3585], ["H", 0.5, 0.3333, 0.3585], ["H", 0.6667, 0.6667, 0.3585], ["H", 0.8333, 0.0, 0.3585], ["H", 0.6667, 0.1667, 0.3585], ["H", 0.8333, 0.5, 0.3585], ["H", 0.0, 0.8333, 0.3585], ["H", 0.0, 0.3333, 0.3585], ["Si", 0.9996, 0.4987, 0.9995], ["Si", 0.1699, 0.8324, 0.9989], ["Si", 0.0016, 1.0, 0.9996], ["Si", 0.1677, 0.3323, 0.0012], ["Si", 0.3354, 0.6653, 0.9993], ["Si", 0.3354, 0.1669, 0.9994], ["Si", 0.5018, 0.5006, 0.001], ["Si", 0.6689, 0.8329, 0.0008], ["Si", 0.4992, 0.9979, 0.9998], ["Si", 0.6665, 0.3321, 0.9999], ["Si", 0.8339, 0.6664, 0.9999], ["Si", 0.8352, 0.1667, 0.9999], ["C", 0.1678, 0.6652, 0.0133], ["C", 0.3344, 0.9996, 0.0142], ["C", 0.1681, 0.1653, 0.0143], ["C", 0.3341, 0.4997, 0.0145], ["C", 0.5011, 0.8325, 0.014], ["C", 0.5015, 0.333, 0.0141], ["C", 0.6685, 0.667, 0.0149], ["C", 0.8355, 0.0007, 0.0143], ["C", 0.6672, 0.1654, 0.0136], ["C", 0.8331, 0.4992, 0.0139], ["C", 0.0025, 0.8332, 0.0134], ["C", 0.0004, 0.3332, 0.0144], ["Si", 0.1668, 0.6663, 0.0572], ["Si", 0.3333, 0.9998, 0.0575], ["Si", 0.1668, 0.1659, 0.0576], ["Si", 0.3332, 0.5002, 0.0578], ["Si", 0.4999, 0.833, 0.0575], ["Si", 0.5002, 0.333, 0.0576], ["Si", 0.6671, 0.6668, 0.0579], ["Si", 0.834, 0.0003, 0.0577], ["Si", 0.6666, 0.1663, 0.0575], ["Si", 0.833, 0.4998, 0.0575], ["Si", 0.0007, 0.8335, 0.0573], ["Si", 0.9998, 0.3333, 0.0577], ["C", 0.1667, 0.5, 0.0721], ["C", 0.3333, 0.8333, 0.0721], ["C", 0.1667, 1.0, 0.0721], ["C", 0.3333, 0.3333, 0.0721], ["C", 0.5, 0.6667, 0.0721], ["C", 0.5, 0.1667, 0.0721], ["C", 0.6667, 0.5, 0.0721], ["C", 0.8333, 0.8333, 0.0721], ["C", 0.6667, 1.0, 0.0721], ["C", 0.8333, 0.3333, 0.0721], ["C", 0.0, 0.6667, 0.0721], ["C", 0.0, 0.1667, 0.0721], ["Si", 0.1667, 0.5, 0.1155], ["Si", 0.3333, 0.8333, 0.1155], ["Si", 0.1667, 1.0, 0.1155], ["Si", 0.3333, 0.3333, 0.1155], ["Si", 0.5, 0.6667, 0.1155], ["Si", 0.5, 0.1667, 0.1155], ["Si", 0.6667, 0.5, 0.1155], ["Si", 0.8333, 0.8333, 0.1155], ["Si", 0.6667, 1.0, 0.1155], ["Si", 0.8333, 0.3333, 0.1155], ["Si", 0.0, 0.6667, 0.1155], ["Si", 0.0, 0.1667, 0.1155], ["C", 0.1667, 0.6667, 0.13], ["C", 0.3333, 0.0, 0.13], ["C", 0.1667, 0.1667, 0.13], ["C", 0.3333, 0.5, 0.13], ["C", 0.5, 0.8333, 0.13], ["C", 0.5, 0.3333, 0.13], ["C", 0.6667, 0.6667, 0.13], ["C", 0.8333, 0.0, 0.13], ["C", 0.6667, 0.1667, 0.13], ["C", 0.8333, 0.5, 0.13], ["C", 0.0, 0.8333, 0.13], ["C", 0.0, 0.3333, 0.13], ["Si", 0.1667, 0.6667, 0.1733], ["Si", 0.3333, 0.0, 0.1733], ["Si", 0.1667, 0.1667, 0.1733], ["Si", 0.3333, 0.5, 0.1733], ["Si", 0.5, 0.8333, 0.1733], ["Si", 0.5, 0.3333, 0.1733], ["Si", 0.6667, 0.6667, 0.1733], ["Si", 0.8333, 0.0, 0.1733], ["Si", 0.6667, 0.1667, 0.1733], ["Si", 0.8333, 0.5, 0.1733], ["Si", 0.0, 0.8333, 0.1733], ["Si", 0.0, 0.3333, 0.1733], ["C", 1.0, 0.5, 0.1876], ["C", 0.1667, 0.8333, 0.1876], ["C", 0.0, 0.0, 0.1876], ["C", 0.1667, 0.3333, 0.1876], ["C", 0.3333, 0.6667, 0.1876], ["C", 0.3333, 0.1667, 0.1876], ["C", 0.5, 0.5, 0.1876], ["C", 0.6667, 0.8333, 0.1876], ["C", 0.5, 1.0, 0.1876], ["C", 0.6667, 0.3333, 0.1876], ["C", 0.8333, 0.6667, 0.1876], ["C", 0.8333, 0.1667, 0.1876], ["Si", 1.0, 0.5, 0.231], ["Si", 0.1667, 0.8333, 0.231], ["Si", 0.0, 0.0, 0.231], ["Si", 0.1667, 0.3333, 0.231], ["Si", 0.3333, 0.6667, 0.231], ["Si", 0.3333, 0.1667, 0.231], ["Si", 0.5, 0.5, 0.231], ["Si", 0.6667, 0.8333, 0.231], ["Si", 0.5, 1.0, 0.231], ["Si", 0.6667, 0.3333, 0.231], ["Si", 0.8333, 0.6667, 0.231], ["Si", 0.8333, 0.1667, 0.231], ["C", 0.1667, 0.6667, 0.2455], ["C", 0.3333, 0.0, 0.2455], ["C", 0.1667, 0.1667, 0.2455], ["C", 0.3333, 0.5, 0.2455], ["C", 0.5, 0.8333, 0.2455], ["C", 0.5, 0.3333, 0.2455], ["C", 0.6667, 0.6667, 0.2455], ["C", 0.8333, 0.0, 0.2455], ["C", 0.6667, 0.1667, 0.2455], ["C", 0.8333, 0.5, 0.2455], ["C", 0.0, 0.8333, 0.2455], ["C", 0.0, 0.3333, 0.2455], ["H", 0.1667, 0.6667, 0.27], ["H", 0.3333, 0.0, 0.27], ["H", 0.1667, 0.1667, 0.27], ["H", 0.3333, 0.5, 0.27], ["H", 0.5, 0.8333, 0.27], ["H", 0.5, 0.3333, 0.27], ["H", 0.6667, 0.6667, 0.27], ["H", 0.8333, 0.0, 0.27], ["H", 0.6667, 0.1667, 0.27], ["H", 0.8333, 0.5, 0.27], ["H", 0.0, 0.8333, 0.27], ["H", 0.0, 0.3333, 0.27], ["O", 0.8743, 0.2427, 0.8187], ["Zn", 0.4705, 0.1798, 0.8181], ["O", 0.8313, 0.1865, 0.6675], ["Hf", 0.4481, 0.8203, 0.6948], ["O", 0.5019, 0.182, 0.7208], ["Hf", 0.0063, 0.3638, 0.6975], ["O", 0.8001, 0.5935, 0.8451], ["O", 0.7647, 0.0518, 0.8587], ["O", 0.5213, 0.9212, 0.9056], ["O", 0.2032, 0.386, 0.9062], ["O", 0.5113, 0.7024, 0.7202], ["O", 0.9442, 0.8309, 0.8958], ["Zn", 0.819, 0.5905, 0.7511], ["O", 0.4537, 0.3959, 0.9004], ["O", 0.3283, 0.183, 0.6663], ["O", 0.4044, 0.2132, 0.8574], ["Zn", 0.0669, 0.24, 0.8139], ["Hf", 0.9361, 0.9506, 0.7567], ["O", 0.6807, 0.312, 0.8387], ["O", 0.6265, 0.5072, 0.7267], ["O", 0.3429, 0.6688, 0.9612], ["O", 0.1262, 0.674, 0.9029], ["O", 0.8001, 0.5437, 0.903], ["O", 0.3048, 0.6727, 0.8471], ["O", 0.6477, 0.1563, 0.7819], ["Zn", 0.3544, 0.0076, 0.87], ["O", 0.8499, 0.8586, 0.837], ["O", 0.5278, 0.5101, 0.8401], ["Hf", 0.9832, 0.6881, 0.8718], ["O", 0.9591, 0.5249, 0.7774], ["O", 0.5156, 0.5029, 0.6665], ["O", 0.0481, 0.1399, 0.7773], ["O", 0.26, 0.632, 0.79], ["O", 0.5441, 0.6158, 0.7824], ["Zn", 0.1585, 0.3238, 0.7523], ["Hf", 0.9204, 0.9875, 0.8708], ["O", 0.9276, 0.3072, 0.9067], ["O", 0.5023, 0.5062, 0.964], ["O", 0.1591, 0.8302, 0.6657], ["Zn", 0.5644, 0.7883, 0.7596], ["O", 0.0179, 0.1924, 0.7184], ["Hf", 0.8287, 0.412, 0.9309], ["Zn", 0.6678, 0.9933, 0.9375], ["O", 0.5892, 0.9959, 0.7245], ["O", 0.3554, 0.6572, 0.9033], ["O", 0.0056, 0.4979, 0.6658], ["O", 0.1623, 0.3258, 0.9638], ["Zn", 0.4978, 0.3335, 0.6926], ["O", 0.8292, 0.6836, 0.6669], ["Hf", 0.4698, 0.3908, 0.7625], ["Zn", 0.5399, 0.8037, 0.8744], ["Hf", 0.6528, 0.6685, 0.6962], ["O", 0.3018, 0.3885, 0.7872], ["O", 0.1467, 0.489, 0.7314], ["Zn", 0.1734, 0.0065, 0.9387], ["O", 0.9836, 0.4905, 0.9621], ["O", 0.0872, 0.1331, 0.8477], ["O", 0.6375, 0.8166, 0.6668], ["Hf", 0.8072, 0.2586, 0.8658], ["O", 0.4968, 0.993, 0.9615], ["O", 0.2296, 0.8657, 0.7776], ["O", 0.3284, 0.3155, 0.7256], ["O", 0.6653, 0.3246, 0.9613], ["Hf", 0.4198, 0.5343, 0.9268], ["O", 0.1097, 0.9902, 0.7244], ["O", 0.6714, 0.4568, 0.786], ["O", 0.8306, 0.6698, 0.9623], ["O", 0.8395, 0.1668, 0.9616], ["O", 0.5747, 0.7818, 0.8304], ["Hf", 0.011, 0.817, 0.6947], ["O", 0.327, 0.6706, 0.6651], ["Hf", 0.3801, 0.5643, 0.8163], ["O", 0.4139, 0.1871, 0.7778], ["O", 0.679, 0.837, 0.963], ["Hf", 0.1683, 0.1677, 0.6964], ["Hf", 0.2604, 0.2688, 0.8745], ["O", 0.8302, 0.3195, 0.7208], ["Hf", 0.1708, 0.5281, 0.8785], ["O", 0.6162, 0.6865, 0.9076], ["Hf", 0.1464, 0.6575, 0.7528], ["Hf", 0.7899, 0.3582, 0.7954], ["Hf", 0.6648, 0.1743, 0.6973], ["Hf", 0.6211, 0.4292, 0.87], ["O", 0.8398, 0.9984, 0.9145], ["O", 0.1217, 0.1188, 0.9053], ["O", 0.9957, 0.6732, 0.7257], ["Zn", 0.4912, 0.16, 0.936], ["O", 0.3387, 0.1664, 0.9619], ["O", 0.8305, 0.8215, 0.7185], ["O", 0.1612, 0.8318, 0.8478], ["O", 0.0202, 0.9982, 0.6668], ["O", 0.6483, 0.3167, 0.6664], ["O", 0.4693, 0.0003, 0.835], ["Hf", 0.7981, 0.7897, 0.9318], ["Hf", 0.0196, 0.2025, 0.9326], ["O", 0.2213, 0.4054, 0.8463], ["O", 0.3221, 0.9965, 0.9124], ["Hf", 0.6724, 0.0055, 0.8104], ["O", 0.7549, 0.94, 0.7774], ["O", 0.6615, 0.2659, 0.8982], ["Hf", 0.3231, 0.8081, 0.9289], ["O", 0.4843, 0.8902, 0.7841], ["O", 0.87, 0.7623, 0.779], ["O", 0.3116, 0.8246, 0.7259], ["O", 0.1828, 0.8364, 0.9612], ["Hf", 0.7184, 0.6809, 0.8141], ["O", 0.1485, 0.3185, 0.6668], ["Hf", 0.4396, 0.0228, 0.7534], ["O", 0.9733, 0.4795, 0.8599], ["O", 0.0007, 0.0023, 0.961], ["O", 0.5114, 0.9989, 0.6659], ["Hf", 0.2975, 0.8157, 0.8155]]}, "definitions": "The barrier for holes is the channel's valence edge less the insulator's, and that for electrons is the insulator's conduction edge less the channel's. By our own rule, the glass's valence edge passes over one filled level for every 20 anions, which in oxides usually puts it 0.2 to 0.7 eV under the highest, and with nitrogen can put it further. Its conduction edge passes over up to as many empty levels that are spread over fewer than ten atoms.", "run_times": ["r²SCAN and HSE06 on the channel's crystal (8 atoms): 8 s on 16 vCPUs (Intel Xeon).", "melt, quench and vibrations of the glass with PET-MAD, 6 runs (108 atoms): 2,441 to 2,652 s each on 4 vCPUs (AMD EPYC).", "r²SCAN relaxation of the glass in the DFT code, 6 runs (108 atoms): 126 to 662 s each on 16 vCPUs (AMD EPYC, Intel Xeon).", "levels of the glass in the DFT code, once with HSE06 and twice with dielectric-dependent PBE0, 6 runs (108 atoms): 443 to 1,115 s each on 16 vCPUs (AMD EPYC, Intel Xeon).", "melt and quench of the insulator on the channel with PET-MAD, 10 runs (280 atoms): 715 to 3,038 s each on 16 vCPUs (AMD EPYC, Intel Xeon).", "r²SCAN relaxation of the stack in the DFT code, 10 runs (376 atoms): 343 to 700 s each on 16 vCPUs (AMD EPYC, Intel Xeon)."]}